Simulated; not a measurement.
{"formula": "Sr2FeRuO6", "space_group": "C2/m", "property": "surface energy and band edges", "of": {"face": "(0 0 1)", "terminations": ["Fe, with O at 0.93 Å beneath it as cut", "O, with Sr at 0.18 Å, 2 O at 0.30 Å, Ru at 1.31 Å, 2 O at 2.33 Å, Sr at 2.44 Å, O at 2.64 Å and Fe at 3.57 Å beneath it as cut"]}, "method": {"name": "r²SCAN+U (U = 2.5 eV on Fe) on a slab", "program": "dft"}, "notes": ["The cut breaks 22.6 Sr–O (2.54 to 2.94 Å) and 11.3 Fe–O (1.98 to 2.02 Å) bonds per nm², for the two new faces together.", "The slab's two sides differ, so its energy and stress are their means, and any pair of numbers is in the order of the terminations.", "With a U, the d or f electrons at a face may have several states, and no other was sought.", "The slab is bare and stoichiometric. A learned potential (PET-OMat) chose its cut.", "The remaining notes are on the crystal's structure and ground state.", "r²SCAN+U can choose the wrong magnetic order, or give one to a crystal that really has none."], "caution": "Some of these results are doubtful; see the notes after them.", "structure": {"cell": {"a": 9.604, "b": 5.537, "c": 5.577, "beta": 125.46}, "sites": [["Sr", "4i", 0.2498, 0, 0.7485], ["Fe", "2a", 0, 0, 0], ["Ru", "2d", 0, 0.5, 0.5], ["O", "4i", 0.2532, 0, 0.2094], ["O", "8j", 0.0226, 0.2526, 0.2765]], "relaxed_in": "r²SCAN+U (U = 2.5 eV on Fe)", "starting_structure": "a calculated one from the Alexandria database", "slab": {"atoms": 100, "thickness_A": 22.7, "surface_cell": {"a": 5.55, "b": 9.57, "gamma": 89.9}}}, "values": {"mean_surface_energy_J_per_m2": null, "ionisation_energy_eV": null, "electron_affinity_eV": null}, "ground_state": {"method": "r²SCAN+U", "program": "dft", "energy_above_hull_meV_per_atom": 0, "magnetic_order": "antiferromagnetic"}, "notes_on_the_results": {"notes": ["As cut, the slab has an electric field inside, from a polar cut or from charge that passes between its sides, and it wasn't relaxed. Another termination of this face needn't have one. Such a field tilts a slab's levels, and makes its energy depend on its thickness. So its figures are unreliable, and none is given as a value.", "The remaining notes are on the crystal's structure and ground state.", "In its magnetic order, a distortion strains the crystal by up to 0.2% and shifts atoms by up to 0.06 Å, which is averaged out in the structure that is given.", "The crystal has moments on Ru, which has no U, and in our tests on such compounds the gap in r²SCAN+U was typically a third of HSE06's.", "The ground state leaves out spin–orbit coupling, which is strong on Ru, and can change or remove the moments, and with them the order and any gap."], "on_the_method": {"known_error": "None applies, since it gives no value."}}, "run_times": {"this_property": ["The learned potential PET-OMat, first guess at the structure, which DFT may not use (20 atoms): 10 s on 4 vCPUs (AMD EPYC).", "The learned potential PET-OMat, screening and relaxations of candidate slabs, 4 runs: from 66 s (at most 96 atoms, 1 face) to 4.3 min (at most 200 atoms, 1 face) on 16 vCPUs, summing to 11 min.", "r²SCAN+U single point, 28 runs (spin-polarised): from 26 s (20 atoms, 72 k-points) to 50 min (100 atoms, 60 k-points, cell with vacuum) on 16 vCPUs, summing to 5.9 h.", "r²SCAN+U single point, 2 runs (100 atoms, 60 k-points, spin-polarised, cell with vacuum): 21 to 29 min each on 32 vCPUs (Intel Xeon).", "r²SCAN+U relaxation in a fixed cell, 12 runs (spin-polarised, cell with vacuum): from 2.2 min (60 atoms, 6 k-points, 10 steps) to 53 min (100 atoms, 28 k-points, 18 steps) on 16 vCPUs (Intel Xeon), summing to 2.7 h.", "HSE06 single point (20 atoms, 32 k-points, spin-polarised): 62 s on 16 vCPUs (AMD EPYC).", "r²SCAN+U single point with band energies, 3 runs (spin-polarised): from 17 s (20 atoms, 32 k-points, bands at 1 k-point) to 26 min (100 atoms, 60 k-points, bands at 22 k-points, cell with vacuum) on 16 vCPUs (Intel Xeon), summing to 47 min.", "HSE06 single point, 4 runs (60 atoms, 12 k-points, spin-polarised, cell with vacuum): 11 to 25 min each on 16 vCPUs, summing to 67 min.", "Together these used 198 vCPU-hours.", "These runs were for 6 cuts of its faces together."]}}